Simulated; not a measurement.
{"formula": "CaTa2O6", "space_group": "P-31m", "property": "band gap under pressure", "method": {"name": "r²SCAN, from cells of slightly less and more volume with the shape and atoms relaxed, at 0 K", "program": "dft", "known_error": "In our tests of r²SCAN on nine mostly stiff crystals without moments, the gap's dE/d ln V was on average 1.0 eV from the measured one and its dE/dP 7 meV per GPa, though a soft crystal's error per GPa can be many times that."}, "notes": ["The slopes leave out spin–orbit coupling, which can change them.", "The remaining notes are on the crystal's structure and ground state.", "In a wide-gap oxide of Ti, V, Nb, Ta, Mo or W, the gap in r²SCAN is typically 0 to 15% below the measured edge of absorption, by our tests."], "caution": "Some of these results are doubtful; see the notes after them.", "values": {"gap_slope_with_pressure_meV_per_GPa": 2.1, "gap_slope_with_log_volume_eV": -0.2, "least_direct_gap_slope_with_log_volume_eV": -0.42, "hydrostatic_bulk_modulus_GPa": 98.3}, "structure": {"cell": {"a": 5.277, "c": 4.96}, "sites": [["Ca", "1a", 0, 0, 0], ["Ta", "2d", "1/3", "2/3", 0.5], ["O", "6k", 0.37, 0, 0.283]], "relaxed_in": "r²SCAN", "starting_structure": "a calculated one from the Alexandria database"}, "ground_state": {"method": "r²SCAN", "program": "dft", "energy_above_hull_meV_per_atom": 46, "band_gap_eV": 4.75, "band_gap_with_spin_orbit_eV": 4.73, "magnetic_order": "none"}, "notes_on_the_results": {"notes": ["With 2% less and more volume (steps of 0.02 in ln V), and the shape and atoms relaxed, the pressure changes by +2.06 and −1.87 GPa, which is a bulk modulus of 98.3 GPa. Each 1% of volume changes a by 0.13% and c by 0.74%.", "The r²SCAN gap changes by +3 meV when squeezed and by −5 meV when stretched, so dE/d ln V is −0.20 eV and dE/dP is 2.1 meV per GPa.", "The least direct gap changes by +8 meV when squeezed and by −9 meV when stretched, so its dE/d ln V is −0.42 eV and its dE/dP is 4.2 meV per GPa.", "A slope of under 1 eV in the volume is within the method's error, so even its sign is unsure.", "The remaining notes are on the crystal's structure and ground state.", "The crystal lies 46 meV per atom above another structure of this formula, a measured one (COD 9012587) in space group Pnma."]}, "run_times": {"this_property": ["r²SCAN relaxation in a fixed cell, 5 runs (9 atoms, 392 k-points): from 6 s (2 steps) to 11 s (3 steps) on 16 vCPUs (AMD EPYC), summing to 37 s.", "r²SCAN single point with band energies, 3 runs (9 atoms, 96 k-points): from 10 s (bands at 41 k-points) to 10 s (bands at 40 k-points) on 4 vCPUs (Intel Xeon), summing to 30 s.", "Together these used 12 vCPU-minutes."]}}